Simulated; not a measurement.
{"formula": "C18H13Br2Cl", "space_group": "C2", "property": "electric field gradients and quadrupole couplings", "method": {"name": "r²SCAN+rVV10", "program": "dft", "known_error": "In our tests on 74 crystals, 83 quadrupole couplings of various elements lay typically 10% from the measured ones, and within 25% four times in five, though small ones can be far off."}, "notes": ["The gradients are for atoms at rest. Vzz is the tensor's principal value of largest size. A coupling is the size of eQVzz/h, for the isotope's tabulated quadrupole moment Q (Stone, IAEA, INDC(NDS)-0833, 2021). A site's number counts its element's sites in the structure's order.", "Our tests had no ²H. Where water or a CH₃, NH₃ or NH₄ group turns, a measured coupling is an average, and can be far smaller.", "The remaining notes are on the crystal's structure and ground state.", "In a crystal of molecules, the gap in r²SCAN+rVV10 was typically 35 to 45% narrower than by G₀W₀ in our tests."], "values": {"sites": {"C1": {"Vzz_1e21_V_per_m2": 3.15, "asymmetry": 0.12}, "C2": {"Vzz_1e21_V_per_m2": 3.22, "asymmetry": 0.14}, "C3": {"Vzz_1e21_V_per_m2": 2.72, "asymmetry": 0.31}, "C4": {"Vzz_1e21_V_per_m2": 4.77, "asymmetry": 0.19}, "C5": {"Vzz_1e21_V_per_m2": 2.94, "asymmetry": 0.28}, "C6": {"Vzz_1e21_V_per_m2": 2.31, "asymmetry": 0.31}, "C7": {"Vzz_1e21_V_per_m2": 2.57, "asymmetry": 0.23}, "C8": {"Vzz_1e21_V_per_m2": -3.4, "asymmetry": 0.74}, "C9": {"Vzz_1e21_V_per_m2": 2.23, "asymmetry": 0.58}, "C10": {"Vzz_1e21_V_per_m2": 2.13, "asymmetry": 0.48}, "C11": {"Vzz_1e21_V_per_m2": 2.46, "asymmetry": 0.06}, "C12": {"Vzz_1e21_V_per_m2": 2.96, "asymmetry": 0.21}, "C13": {"Vzz_1e21_V_per_m2": 2.31, "asymmetry": 0.49}, "C14": {"Vzz_1e21_V_per_m2": 2.31, "asymmetry": 0.43}, "C15": {"Vzz_1e21_V_per_m2": 3.16, "asymmetry": 0.06}, "C16": {"Vzz_1e21_V_per_m2": 4.71, "asymmetry": 0.23}, "C17": {"Vzz_1e21_V_per_m2": 2.9, "asymmetry": 0.14}, "C18": {"Vzz_1e21_V_per_m2": 3.24, "asymmetry": 0.06}, "H1": {"Vzz_1e21_V_per_m2": 2.86, "asymmetry": 0.06, "isotope": "2H", "quadrupole_coupling_size_MHz": 0.198, "highest_NQR_line_MHz": 0.151}, "H2": {"Vzz_1e21_V_per_m2": 2.89, "asymmetry": 0.05, "isotope": "2H", "quadrupole_coupling_size_MHz": 0.2, "highest_NQR_line_MHz": 0.153}, "H3": {"Vzz_1e21_V_per_m2": 2.9, "asymmetry": 0.07, "isotope": "2H", "quadrupole_coupling_size_MHz": 0.201, "highest_NQR_line_MHz": 0.154}, "H4": {"Vzz_1e21_V_per_m2": 2.79, "asymmetry": 0.03, "isotope": "2H", "quadrupole_coupling_size_MHz": 0.193, "highest_NQR_line_MHz": 0.146}, "H5": {"Vzz_1e21_V_per_m2": 2.8, "asymmetry": 0.03, "isotope": "2H", "quadrupole_coupling_size_MHz": 0.193, "highest_NQR_line_MHz": 0.146}, "H6": {"Vzz_1e21_V_per_m2": 2.84, "asymmetry": 0.06, "isotope": "2H", "quadrupole_coupling_size_MHz": 0.197, "highest_NQR_line_MHz": 0.151}, "H7": {"Vzz_1e21_V_per_m2": 2.85, "asymmetry": 0.07, "isotope": "2H", "quadrupole_coupling_size_MHz": 0.197, "highest_NQR_line_MHz": 0.151}, "H8": {"Vzz_1e21_V_per_m2": 2.82, "asymmetry": 0.08, "isotope": "2H", "quadrupole_coupling_size_MHz": 0.195, "highest_NQR_line_MHz": 0.15}, "H9": {"Vzz_1e21_V_per_m2": 2.77, "asymmetry": 0.03, "isotope": "2H", "quadrupole_coupling_size_MHz": 0.191, "highest_NQR_line_MHz": 0.145}, "H10": {"Vzz_1e21_V_per_m2": 2.79, "asymmetry": 0.03, "isotope": "2H", "quadrupole_coupling_size_MHz": 0.193, "highest_NQR_line_MHz": 0.146}, "H11": {"Vzz_1e21_V_per_m2": 2.87, "asymmetry": 0.05, "isotope": "2H", "quadrupole_coupling_size_MHz": 0.198, "highest_NQR_line_MHz": 0.151}, "H12": {"Vzz_1e21_V_per_m2": 2.86, "asymmetry": 0.06, "isotope": "2H", "quadrupole_coupling_size_MHz": 0.197, "highest_NQR_line_MHz": 0.151}, "H13": {"Vzz_1e21_V_per_m2": 2.83, "asymmetry": 0.06, "isotope": "2H", "quadrupole_coupling_size_MHz": 0.195, "highest_NQR_line_MHz": 0.149}, "Br1": {"Vzz_1e21_V_per_m2": 72.0, "asymmetry": 0.02, "isotope": "79Br", "quadrupole_coupling_size_MHz": 537, "highest_NQR_line_MHz": 269}, "Br2": {"Vzz_1e21_V_per_m2": 71.7, "asymmetry": 0.03, "isotope": "79Br", "quadrupole_coupling_size_MHz": 535, "highest_NQR_line_MHz": 268}, "Cl": {"Vzz_1e21_V_per_m2": 34.8, "asymmetry": 0.13, "Vzz_axis": "towards a neighbouring C", "isotope": "35Cl", "quadrupole_coupling_size_MHz": 68.7, "highest_NQR_line_MHz": 34.4}}}, "structure": {"cell": {"a": 24.891, "b": 6.647, "c": 10.214, "beta": 111.73}, "sites": [["C", "4c", 0.0276, 0, 0.22], ["C", "4c", 0.0426, 0.9341, 0.3599], ["C", "4c", 0.049, 0.179, 0.1926], ["C", "4c", 0.0777, 0.3756, 0.7495], ["C", "4c", 0.0794, 0.046, 0.4695], ["C", "4c", 0.0856, 0.3002, 0.3031], ["C", "4c", 0.1022, 0.2312, 0.4455], ["C", "4c", 0.1086, 0.4862, 0.2804], ["C", "4c", 0.1329, 0.2632, 0.7912], ["C", "4c", 0.1422, 0.3446, 0.5581], ["C", "4c", 0.1451, 0.5973, 0.3895], ["C", "4c", 0.1543, 0.1642, 0.921], ["C", "4c", 0.1646, 0.2567, 0.7023], ["C", "4c", 0.1624, 0.5265, 0.5295], ["C", "4c", 0.2066, 0.0613, 0.9635], ["C", "4c", 0.2026, 0.6529, 0.6428], ["C", "4c", 0.2178, 0.1578, 0.748], ["C", "4c", 0.2389, 0.061, 0.878], ["H", "4c", -0.0006, 0.9085, 0.1342], ["H", "4c", 0.0256, 0.7931, 0.3811], ["H", "4c", 0.0384, 0.2306, 0.0855], ["H", "4c", 0.0524, 0.3374, 0.8127], ["H", "4c", 0.0515, 0.3667, 0.6377], ["H", "4c", 0.0915, 0.9912, 0.5765], ["H", "4c", 0.1298, 0.1684, 0.9894], ["H", "4c", 0.1619, 0.7393, 0.369], ["H", "4c", 0.1948, 0.8126, 0.6216], ["H", "4c", 0.2036, 0.6169, 0.7472], ["H", "4c", 0.2217, 0.9812, 0.063], ["H", "4c", 0.2198, 0.4836, 0.089], ["H", "4c", 0.2422, 0.1543, 0.6793], ["Br", "4c", 0.0934, 0.6703, 0.7838], ["Br", "4c", 0.2162, 0.1175, 0.3441], ["Cl", "4c", 0.0922, 0.5741, 0.1099]], "relaxed_in": "r²SCAN+rVV10", "starting_structure": "a measured one from the Crystallography Open Database"}, "ground_state": {"method": "r²SCAN+rVV10", "program": "dft", "energy_above_hull_meV_per_atom": 148, "magnetic_order": "none"}, "notes_on_the_results": {"notes": ["Among the atoms of Cl, Vzz lies along 2 different directions.", "By Löwdin's projections, Cl's p orbital along the axis of Vzz holds 1.28 electrons, and the two across it 1.93 each on average. These counts move charge from anions to cations, so they compare only between sites with like neighbours, and to about 0.03 electron. In our tests such counts followed large changes of a gradient, but not always those of about 10%.", "The remaining notes are on the crystal's structure and ground state.", "Its volume ends 6% smaller than in the measured structure from which it began. The calculation leaves out thermal and zero-point expansion."]}, "run_times": {"this_property": ["r²SCAN+rVV10 single point with electric field gradients (68 atoms, 48 k-points): 54 s on 16 vCPUs (Intel Xeon).", "r²SCAN+rVV10 single point (68 atoms, 48 k-points): 79 s on 16 vCPUs (Intel Xeon).", "Together these used 35 vCPU-minutes."]}}